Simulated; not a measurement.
{"formula": "Ag2ZnF6", "space_group": "P2_1/c", "property": "relaxed structure and formation energy", "method": {"name": "r²SCAN", "program": "dft", "known_error": "On oxides and halides in our tests, it missed measured formation enthalpies by 0.07 eV per atom and volumes by 1% on average. Its competing phases and elements may have used any of our builds. Put on one zero, their energies agreed within 0.13 meV per atom in nine of ten, but about one magnetic run in fifty ended in another state."}, "notes": ["The hull is built from a list of measured and predicted phases of these elements, in the same method. Most of those were relaxed by a learned potential and then loosely by DFT, which in a few left the potential's cell as it was.", "In our tests the cohesive energies of 22 transition metals missed by 0.4 eV per atom on average, and a compound carries its elements' errors in proportion.", "A label such as F1 counts that element's sites, in the structure's order.", "The formation energy is relative to fcc Ag, hcp Zn and F₂ molecules.", "Our list of phases has no other structure of this formula, so none was compared.", "Its gap is called direct or indirect in the zone of the magnetic cell, which is twice as large as the crystal's primitive cell and folds its bands.", "r²SCAN can choose the wrong magnetic order, or give one to a crystal that really has none."], "caution": "Some of these results are doubtful; see the notes after them.", "structure": {"cell": {"a": 5.507, "b": 5.167, "c": 10.424, "beta": 118.04}, "sites": [["Ag", "4e", 0.3049, 0.0658, 0.8128], ["Zn", "2a", 0, 0, 0], ["F", "4e", 0.0221, 0.2398, 0.363], ["F", "4e", 0.262, 0.695, 0.4555], ["F", "4e", 0.3526, 0.1478, 0.1827]], "relaxed_in": "r²SCAN", "before_relaxation": {"source": "a calculated one from the Alexandria database", "space_group": "P2_1/c", "cell": {"a": 5.601, "b": 5.372, "c": 10.547, "beta": 119.19}, "sites": [["Ag", "4e", 0.3024, 0.0642, 0.8107], ["Zn", "2a", 0, 0, 0], ["F", "4e", 0.0226, 0.2454, 0.3627], ["F", "4e", 0.2583, 0.6909, 0.457], ["F", "4e", 0.3701, 0.1494, 0.1915]]}}, "values": {"formation_energy_eV_per_atom": -1.679, "energy_above_hull_meV_per_atom": 70, "cohesive_energy_eV_per_atom": 3.07, "band_gap_eV": 1.03, "gap_is_direct": true, "least_direct_gap_eV": 1.03, "density_g_per_cm3": 5.01, "volume_Å3_per_atom": 14.54, "magnetic_order": "antiferromagnetic", "kind_of_order_is_decided_in_this_method": true, "net_moment_μB_per_formula_unit": 0.0, "dimensions_of_bonding": 3, "is_polar": false, "nearest_neighbours_Å": {"Zn–F": 1.98, "Ag–F": 2.1}, "neighbours": {"Ag": "6 F (4 at 2.10 to 2.17 and 2 at 2.45 to 2.56 Å) [AgF₆ octahedron, uneven bonds, angles 72 to 104°]", "Zn": "6 F (2 at 1.98, 2 at 2.01 and 2 at 2.12 Å) [ZnF₆ octahedron, angles 83 to 97°]", "F1": "1 Zn at 2.01 Å and 2 Ag at 2.11 and 2.45 Å", "F2": "1 Zn at 1.98 Å and 2 Ag at 2.10 and 2.56 Å", "F3": "2 Ag at 2.11 and 2.17 Å and 1 Zn at 2.12 Å"}, "shortest_distances_of_other_pairs_Å": {"Ag–Zn": 3.13, "Ag–Ag": 3.52}, "lowest_mixture_of_other_formulas": [{"formula": "AgF2", "space_group": "Pbca", "share_of_atoms": 0.667, "formation_energy_eV_per_atom": -1.328, "structure_is_from": "the Materials Project"}, {"formula": "ZnF2", "space_group": "P4_2/mnm", "share_of_atoms": 0.333, "formation_energy_eV_per_atom": -2.591, "structure_is_from": "the Materials Project"}], "energy_above_that_mixture_meV_per_atom": 70}, "notes_on_the_results": {"notes": ["DFT reaches this structure both by itself and after a learned potential has taken the relaxation's first steps. No distortion of lower symmetry was looked for, except any that an order of spins or orbitals brings, so the crystal may be unstable against one.", "Through its 6 F, Ag shares edges with 1 Ag and 2 Zn, and corners with 4 Ag (Ag–F–Ag 119 to 136°) and 2 Zn. Through its 6 F, Zn shares edges with 4 Ag, and corners with 4 Ag.", "Without a U, the gap in r²SCAN of a compound with moments on an open d shell can be several times too narrow."]}, "run_times": {"relaxation_and_ground_state": ["The learned potential PET-MAD, first guess at the structure, which DFT may not use (18 atoms): 15 s on 4 vCPUs (AMD EPYC).", "r²SCAN single point, 3 runs (18 atoms): from 14 s (72 k-points, light settings) to 21 s (36 k-points, spin-polarised) on 4 vCPUs (AMD EPYC), summing to 50 s.", "r²SCAN single point, 26 runs (spin-polarised): from 5 s (18 atoms, 96 k-points, light settings) to 19 s (36 atoms, 48 k-points, light settings) on 16 vCPUs (AMD EPYC), summing to 5.7 min.", "r²SCAN relaxation, 5 runs (spin-polarised): from 10 s (18 atoms, 36 k-points, 2 steps) to 31 s (18 atoms, 72 k-points, 9 steps) on 16 vCPUs (AMD EPYC), summing to 96 s.", "r²SCAN single point with band energies, 3 runs (36 atoms, 80 k-points, spin-polarised): from 41 s (bands at 38 k-points) to 47 s (bands at 57 k-points) on 16 vCPUs (AMD EPYC), summing to 2.2 min.", "Together these used 2.6 vCPU-hours."]}}